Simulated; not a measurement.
{"formula": "Ag2In2SeS3", "space_group": "C2", "property": "point defect", "of": {"defect": "Sn on In's site"}, "method": {"name": "HSE06 supercell at one k-point, with the atoms held where r²SCAN+rVV10 left them after a search in PBEsol, and corrected for its size", "program": "VASP 6.6.1, with our DFT code for the band gap and the permittivities, and pydefect 0.10.1 for the correction", "known_error": "Twenty donors' levels were 0.13 eV from measured ones on average, but the eight deeper than 0.1 eV were 0.3 off and the worst 1.2."}, "notes": ["Charges from +1 to −1 were calculated, in a supercell of 48 atoms whose images lie 10.9 Å apart. There, at one mean-value k-point, away from Γ, VASP relaxed nine defect structures with PBEsol, and then, with r²SCAN+rVV10, the best at each charge that the defect held. A relaxation stops, often at its first step in the second functional, once it is predicted to gain under 4 meV more in the first or 8 meV in the second, and that gain is counted. One that runs out of steps may have up to 50 meV left. The size correction (after Kumagai and Oba) uses a static permittivity of 9.8 to 10.5 by axis.", "Only the nearest neighbours are listed, so longer bonds may be left out.", "The remaining notes are on the crystal's structure and ground state.", "r²SCAN+rVV10 puts Cu's and Ag's filled d levels too high, so such a compound's gap is typically 0.6 to 1.1 eV too narrow, and can close."], "caution": "Some of these results are doubtful; see the notes after them.", "structure": {"cell": {"a": 12.827, "b": 5.879, "c": 5.974, "beta": 117.4}, "sites": [["Ag", "4c", 0.1346, 0, 0.8647], ["In", "4c", 0.1251, 0.4866, 0.377], ["Se", "2a", 0, 0.7459, 0], ["S", "2b", 0, 0.2502, 0.5], ["S", "4c", 0.2479, 0.2338, 0.2631]], "relaxed_in": "r²SCAN+rVV10", "starting_structure": "a calculated one from the Open Quantum Materials Database"}, "values": {"host_band_gap_eV": 1.34, "stable_charges": [1, 0], "further_charges_may_be_stable": true, "transition_levels": [{"charges": "+1/0", "above_valence_band_eV": null, "below_conduction_band_eV": null}]}, "ground_state": {"method": "r²SCAN+rVV10", "program": "our DFT code", "energy_above_hull_meV_per_atom": 7, "magnetic_order": "none"}, "notes_on_the_results": {"notes": ["VASP then ran HSE06 on three of the defect's structures and on the perfect cell, with the atoms held. Those are the states that were stable in r²SCAN or might become so, and the hybrid hasn't tested any other charge. The valence-band top is the perfect cell's highest level, moved by r²SCAN's step from its k-point to the true top, and the gap of 1.3 eV is HSE06's by our DFT code.", "As the Fermi level rises through the gap, the defect's charge goes from +1 to 0. (+1/0) isn't settled: at a charge of 0, the search for a trapped electron found only one that has at most a quarter of its orbital on any one atom, and whose depth this method can't give. It isn't known whether the defect can turn negative.", "Counting from the valence-band top, the study from r²SCAN+rVV10's energies, in the same gap, has (+1/0) not settled.", "At a charge of +1, it has 3 S at 2.43 Å and 1 Se at 2.55 Å, where In had 3 S at 2.48 Å and 1 Se at 2.58 Å.", "These further numbers aren't settled. By HSE06's own states, at +1, 0 and −1, (+1/0) lies 0.15 eV inside the conduction band."]}, "run_times": {"this_property": ["Our DFT code, r²SCAN single point, 2 runs (8 atoms): 11 s (48 k-points) and 28 s (200 k-points) on 4 vCPUs (AMD EPYC).", "Our DFT code, r²SCAN single point with band energies (8 atoms, 128 k-points, bands at 194 k-points): 14 s on 16 vCPUs (AMD EPYC).", "Our DFT code, r²SCAN single point with band energies, 2 runs (8 atoms): 16 s (128 k-points, bands at 5 k-points) and 19 s (5×5×5 k-mesh, bands at 4 k-points) on 4 vCPUs (AMD EPYC).", "Our DFT code, HSE06 single point with band energies (8 atoms, 75 k-points, bands at 1 k-point): 1.7 min on 16 vCPUs (AMD EPYC).", "Our DFT code, r²SCAN DFPT Γ-point phonons, permittivity and Born charges with their ground state (8 atoms, 200 k-points, further k-points of its own for the field's response): 1.9 min on 16 vCPUs (AMD EPYC).", "pydefect, finite-size charge corrections, 15 runs: 2 to 3 s each on 4 vCPUs (AMD EPYC), summing to 38 s.", "Its runs, timed or not, include those on the perfect crystal, and the semilocal search for the defect's structures."]}}